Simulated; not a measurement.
{"formula": "CoMnCr2O6", "space_group": "R3", "property": "dielectric response", "method": {"name": "r²SCAN+U (U = 2.3 eV on Co, 1.7 eV on Mn and 1 eV on Cr) finite displacements for the vibrations and the Born charges, by forces and Berry phases, and HSE06 perturbation theory for the electronic permittivity, at 0 K, in its magnetic order", "program": "dft", "known_error": "In our tests of this method on magnetic insulators in which HSE06 gave a value, most of them with a U, the electronic permittivity was typically 5% from the measured one (12 crystals, whose mean errors reached 10%), and the static one typically 7% (15, many measured at room temperature, whose mean errors reached 21%)."}, "notes": ["Perturbation theory here doesn't take r²SCAN with spin, so the electronic permittivity is HSE06's, on the same structure.", "The indices and the reflectance, at normal incidence, hold well below the gap and above the vibrations, and the polarisability is by Clausius and Mossotti's relation. A single permittivity is a mean over directions, and the single index and the reflectance follow from the mean electronic permittivity. The principal indices are listed lowest first, and the birefringence is their spread.", "Tensors have x along a and y in the plane of a and b, and a Born tensor is that of the atom at its site's listed position, with a row for each direction of the field. An element's sites are numbered in the structure's order.", "The listed frequencies are harmonic, at Γ and transverse, with each degenerate set given once. Stability away from Γ wasn't calculated.", "The static permittivity is for a cell that keeps its shape, so it leaves out any part from a piezoelectric strain.", "The remaining notes are on the crystal's structure and ground state.", "In our tests on oxides, the gap in r²SCAN with a U missed measured ones by 0.5 eV on average, and was about as often too wide as too narrow.", "r²SCAN+U can choose the wrong magnetic order, or give one to a crystal that really has none."], "values": {"static_permittivity": 12.3, "electronic_permittivity": 6.28, "ionic_permittivity": 5.99, "refractive_index": 2.51, "principal_refractive_indices": [2.504, 2.504, 2.507], "birefringence": 0.003, "reflectance_below_the_gap": 0.184, "electronic_polarisability_Å3_per_formula_unit": 14.8, "static_permittivity_tensor": [[11.2, 0, 0], [0, 11.2, 0], [0, 0, 14.4]], "electronic_permittivity_tensor": [[6.27, 0, 0], [0, 6.27, 0], [0, 0, 6.29]], "born_charges_e": [{"site": "Co", "mean": 2.31, "tensor": [[2.16, 0.49, 0], [-0.49, 2.16, 0], [0, 0, 2.61]]}, {"site": "Mn", "mean": 4.04, "tensor": [[4.12, -0.14, 0], [0.14, 4.12, 0], [0, 0, 3.87]]}, {"site": "Cr1", "mean": 3.13, "tensor": [[2.62, -0.11, 0], [0.11, 2.62, 0], [0, 0, 4.16]]}, {"site": "Cr2", "mean": 3.07, "tensor": [[3.52, -0.24, 0], [0.24, 3.52, 0], [0, 0, 2.16]]}, {"site": "O1", "mean": -2.08, "tensor": [[-1.52, 0.31, -0.43], [0.38, -2.54, -0.23], [-0.54, -0.47, -2.19]]}, {"site": "O2", "mean": -2.1, "tensor": [[-2.15, 0.31, 0.09], [0.23, -2.06, 0.94], [0.04, 1.1, -2.08]]}], "infrared_active_frequencies_cm-1": [177, 243, 278, 305, 332, 364, 399, 419, 423, 447, 490, 521, 529, 529, 575, 608, 614, 656], "permittivity_that_each_adds": [0.28, 0.18, 0.34, 0.05, 0.01, 0.72, 0.05, 0.16, 0.09, 0.09, 0.03, 1.05, 2.64, 0.07, 0.23, 0.01, 0.0, 0.0], "other_optical_frequencies_cm-1": [], "highest_polar_longitudinal_frequency_cm-1": 699}, "structure": {"cell": {"a": 4.991, "c": 13.526}, "sites": [["Co", "3a", 0, 0, 0], ["Mn", "3a", 0, 0, 0.486], ["Cr", "3a", 0, 0, 0.2886], ["Cr", "3a", 0, 0, 0.7948], ["O", "9b", 0.0157, 0.3003, 0.3919], ["O", "9b", 0.021, 0.6742, 0.5528]], "relaxed_in": "r²SCAN+U (U = 2.3 eV on Co, 1.7 eV on Mn and 1 eV on Cr)", "starting_structure": "a calculated one from the Alexandria database"}, "ground_state": {"method": "r²SCAN+U", "program": "dft", "energy_above_hull_meV_per_atom": 27, "magnetic_order": "ferrimagnetic"}, "notes_on_the_results": {"notes": ["Of the 5.99 that the ions add to the mean permittivity, 2.64 comes from the vibration at 529 cm⁻¹ (kinetic energy 74% O, 13% Mn and 12% Cr), 1.05 from that at 521 cm⁻¹ (65% O, 18% Cr and 17% Mn) and 0.72 from that at 364 cm⁻¹ (56% O and 43% Cr). The lowest vibration that adds 0.1 or more is at 177 cm⁻¹ (72% Co and 13% Cr), and adds 0.28. The polar vibrations' mean frequency, weighted by what each adds and taken over inverse squares, is 392 cm⁻¹.", "The lowest optical vibration's kinetic energy is 72% Co and 13% Cr, and the highest one's 100% O.", "For comparison, the crystal was relaxed again and calculated wholly in PBEsol, with a U of 3.32 eV on Co, 2.8 eV on Cr and 3.9 eV on Mn. Its volume there is 0.6% smaller. Its gap on the k-mesh is then 1.20 eV. That gives a mean electronic permittivity of 9.23 and a static one of 14.6, with the lowest vibration at 177 cm⁻¹. That relaxation, and any run in PBEsol with phonons or Berry phases, count in this record's times, but not in its values."]}, "run_times": {"this_property": ["r²SCAN+U finite-difference Γ-point phonons with their ground state (10 atoms, 196 k-points, spin-polarised): 3.4 min on 16 vCPUs (AMD EPYC).", "r²SCAN+U single point with Berry-phase polarisation (10 atoms, 6×6×6 k-mesh, spin-polarised): 46 s on 4 vCPUs (Intel Xeon).", "r²SCAN+U single point with Berry-phase polarisation, 20 runs (10 atoms, 6×6×6 k-mesh, spin-polarised): 14 to 23 s each on 16 vCPUs, summing to 5.9 min.", "HSE06 single point (10 atoms, 4×4×4 k-mesh, spin-polarised): 59 s on 16 vCPUs (Intel Xeon).", "HSE06 DFPT permittivity and Born charges with their ground state (10 atoms, 4×4×4 k-mesh, further k-points of its own for the field's response, spin-polarised): 1.7 min on 16 vCPUs (AMD EPYC).", "PBEsol+U single point, 5 runs (10 atoms, spin-polarised): from 6 s (4×4×4 k-mesh, light settings) to 20 s (98 k-points) on 4 vCPUs, summing to 69 s.", "PBEsol+U search for the lowest filling of the orbitals, 2 runs (10 atoms, 3×3×3 k-mesh, spin-polarised, light settings): 12 to 36 s each on 4 vCPUs (Intel Xeon).", "PBEsol+U relaxation (10 atoms, 98 k-points, spin-polarised, 6 steps): 41 s on 4 vCPUs (Intel Xeon).", "PBEsol+U single point with band energies (10 atoms, 432 k-points, bands at 114 k-points, spin-polarised): 10 s on 16 vCPUs (AMD EPYC).", "PBEsol+U single point with band energies, 2 runs (10 atoms, 432 k-points, spin-polarised): 38 s (bands at 15 k-points) and 51 s (bands at 38 k-points) on 4 vCPUs (Intel Xeon).", "PBEsol+U DFPT Γ-point phonons, permittivity and Born charges with their ground state (10 atoms, 245 k-points, further k-points of its own for the field's response, spin-polarised): 89 s on 16 vCPUs (AMD EPYC).", "Together these used 4.0 vCPU-hours."]}}